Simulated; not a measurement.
{"formula": "Na2ZnSi2O6", "space_group": "Fdd2", "property": "spontaneous polarisation and its reversal", "method": {"name": "r²SCAN, by the Berry phase along a path from a relaxed non-polar structure, at 0 K", "program": "The DFT code, with our own scripts for that structure, the path, the branch and the barrier", "known_error": "No measurement tests this route's polarisation, but those of 22 ferroelectric phases were typically 28% from the measured ones in our tests."}, "notes": ["The polarisation by this route is the change from the reference, a non-polar structure halfway to the reversed crystal, on the one branch that the Berry phase follows over 7 points of a path from there to the crystal, which are interpolated and not relaxed. It is the charge that this route carries, and one that moves other atoms, or turns whole molecules, can give another size or the opposite sign.", "The reference was relaxed with its symmetry held, and is given with its own axes, origin and order of sites.", "The shifts of the crystal's sites run from the reference to the crystal, and are measured from the mean of the O atoms.", "The reference is the top of the path. Another route could be easier.", "The ideal field comes from the path's steepest slope of the energy against the polarisation, with the whole crystal turning over at once. Real crystals switch at far lower fields, by moving the walls between domains, if they don't break down first.", "Of four far references that were found, DFT was given only the one that a learned potential, PET-OMat, chose after relaxing each itself. No value here is the potential's.", "References were sought only in the crystal's primitive cell. An antipolar order that needs a larger cell wasn't tried, and could lie far lower, even below the crystal.", "The remaining notes are on the crystal's structure and ground state.", "The gap in r²SCAN is typically 20 to 30% too narrow, by our tests."], "caution": "Some of these results are doubtful; see the notes after them.", "values": {"spontaneous_polarisation_μC_per_cm2": null, "switching_barrier_upper_bound_meV_per_atom": 497, "polar_well_depth_upper_bound_meV_per_atom": null, "ideal_switching_field_upper_bound_MV_per_cm": 113, "polarisation_by_this_route_μC_per_cm2": 89.9, "its_components_along_the_axes_μC_per_cm2": {"c": -89.9}, "quanta_between_branches_μC_per_cm2": {"c": 42.1}, "shifts_along_the_polarisation_Å": {"Na": 0.92, "Zn": 0.74, "Si": 0.57, "O1": -0.06, "O2": -0.2, "O3": 0.26}, "reference_band_gap_eV": 2.8, "reference_energy_above_the_crystal_meV_per_atom": 497, "reference_structure": {"space_group": "I4_1/amd", "origin_choice": 2, "cell": {"a": 4.704, "c": 24.157}, "sites": [["Na", "8e", 0, 0.25, 0.0461], ["Zn", "4a", 0, 0.75, 0.125], ["Si", "8e", 0, 0.25, 0.2057], ["O", "8d", 0, 0, 0.5], ["O", "8e", 0, 0.25, 0.1412], ["O", "8e", 0, 0.25, 0.7978]]}}, "structure": {"cell": {"a": 7.11, "b": 21.394, "c": 7.393}, "sites": [["Na", "16b", 0.0178, 0.1726, 0], ["Zn", "8a", 0, 0, 0.0242], ["Si", "16b", 0.0357, 0.1668, 0.548], ["O", "16b", 0.0275, 0.2677, 0.1326], ["O", "16b", 0.0473, 0.4216, 0.6524], ["O", "16b", 0.0963, 0.1184, 0.7143]], "relaxed_in": "r²SCAN", "starting_structure": "a measured one from the Crystallography Open Database"}, "ground_state": {"method": "r²SCAN", "program": "dft", "energy_above_hull_meV_per_atom": 0, "magnetic_order": "none"}, "notes_on_the_results": {"notes": ["The polarisation is given as this route's and not as the crystal's, since the route breaks covalent bonds of O and Si, and so doesn't show that a field could reverse the crystal.", "The path has a gap at every point that was calculated.", "The reference lies so high that it says little of how firmly the crystal is polar, and no depth is given for the polar well.", "The search went on to far references, which take a large shear, or a shift of over 1.2 Å for some atom or 0.56 Å as a root mean square. Their paths' values are printed only for comparison, since a real crystal may well not switch by so long a route.", "A far one, in space group C2/c, lies 63.7 meV per atom above the crystal. Its unrelaxed path's barrier is 895 meV per atom, and it carries 57.6 μC/cm²."]}, "run_times": {"this_property": ["r²SCAN relaxation, 5 runs (22 atoms): from 6 s (36 k-points, 2 steps) to 19 s (30 k-points, 16 steps) on 16 vCPUs (AMD EPYC), summing to 60 s.", "r²SCAN relaxation (22 atoms, 49 k-points, 2 steps): 10 s on 4 vCPUs (AMD EPYC).", "r²SCAN single point (22 atoms, 144 k-points): 16 s on 4 vCPUs (AMD EPYC).", "r²SCAN single point, 2 runs (22 atoms): 8 s (147 k-points) and 11 s (160 k-points) on 16 vCPUs (AMD EPYC).", "r²SCAN single point with band energies, 2 runs (22 atoms): 8 s (49 k-points, bands at 49 k-points) and 10 s (45 k-points, bands at 78 k-points) on 16 vCPUs (AMD EPYC).", "r²SCAN single point with band energies, 3 runs (22 atoms): from 10 s (49 k-points, bands at 7 k-points) to 14 s (49 k-points, bands at 17 k-points) on 4 vCPUs (AMD EPYC), summing to 37 s.", "r²SCAN single point with Berry-phase polarisation, 2 runs (22 atoms): 22 s (6×6×6 k-mesh) and 28 s (5×5×5 k-mesh) on 4 vCPUs (AMD EPYC).", "r²SCAN single point with Berry-phase polarisation, 16 runs (22 atoms): from 11 s to 17 s (both of those: 6×6×6 k-mesh) on 16 vCPUs (AMD EPYC), summing to 3.6 min.", "The learned potential PET-OMat, screening of polarisation-switching paths (22 atoms, 4 paths): 70 s on 4 vCPUs (AMD EPYC).", "Together these used 95 vCPU-minutes."]}}